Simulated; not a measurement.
{"material": "amorphous La₀.₉Lu₀.₁O₁.₅ on GaN", "family": "amorphous insulators on GaN and silicon carbide", "design": {"channel": "GaN", "host": "La", "guest": "Lu", "share": 0.1, "nitrogen": 0}, "what": "one cell of amorphous La₀.₉Lu₀.₁O₁.₅", "formula": "La34Lu4O57", "method": "Quenched from the melt with the learned potential PET-MAD, which also gave the vibrations, and relaxed with its cell in r²SCAN (our DFT code). The gap with vibrations is from one snapshot, so its difference from the gap at rest is noisy. A gap is at Γ. It passes over one filled level for every 20 anions, and up to as many empty ones that are spread over fewer than ten atoms. The optical permittivity is from r²SCAN in VASP.", "check_against_measurements": {"summary": "Barriers for holes were compared with 18 photoemission values from three groups, mostly of simple oxides on GaN. A change of insulator within one group's values was 0.63 eV off, against 1.03 eV for predicting no change, but among the metal oxides alone it was hardly better than predicting no change. Barriers for electrons failed the same check (1.6 eV off, no better than no change), and oxynitrides, the interface's own dipole and the other properties are unchecked.", "properties": {"barrier for holes": {"bar": "missed, with an error in a change of 0.63 eV, where 0.5 was allowed and predicting no change gives 1.03", "least_change_taken_as_resolved": "0.65 eV"}}, "failed": {"barrier for electrons": "an error in a change of 1.63 eV, against a bar of 0.50 and 1.60 for predicting no change"}}, "known_limit": "Against 12 measured cases on GaN and SiC, ten of this method's conduction edges were within about 0.8 eV, as often high as low. MgO's was about 3 eV too low, and that of an oxide of Al and Ti 1.5 eV too high. So a change in the barrier for electrons between insulators was no better than predicting none.", "caveats": ["By our own rule, a cell is partly crystallised if its cations' strongest Bragg peak is over half a perfect crystal's. Glassy ones have 0.15 to 0.4 of it, and some lie between.", "The hybrid's gaps of these glasses can miss those of real films by about 2 eV either way. Silica's is 9.9 eV against a measured 8.9 (Afanas'ev and Stesmans, 2000), and MgO's barriers on GaN are 2.3 eV for holes and 0.1 for electrons, against a measured 1.2 and 2.8 (Supardan and colleagues, 2019)."], "quench_ps": 13.8, "partly_crystallised": true, "density_g_cm3": 5.902, "optical_permittivity_zz": 3.96, "gap_ev": {"r2scan": 3.367, "hse06": 4.336, "dielectric_dependent_pbe0": 5.092, "dielectric_dependent_pbe0_with_vibrations": 4.864}, "cations": {"La": {"anions_around": 6.059, "median_bond_angstrom": 2.458}, "Lu": {"anions_around": 5.25, "median_bond_angstrom": 2.171}}, "largest_force_left_ev_angstrom": 0.096, "structure_from_learned_potential": {"lattice_angstrom": [[12.204, 0.0, 0.0], [0.0, 12.204, 0.0], [0.0, 0.0, 12.204]], "sites_fractional": [["La", 0.1953, 0.3328, 0.2632], ["O", 0.6192, 0.4604, 0.8152], ["La", 0.1528, 0.1453, 0.5759], ["La", 0.3131, 0.8584, 0.692], ["O", 0.4246, 0.5678, 0.9565], ["La", 0.3846, 0.5623, 0.7635], ["La", 0.6032, 0.5309, 0.9914], ["O", 0.1214, 0.3541, 0.5407], ["O", 0.8899, 0.5137, 0.1887], ["Lu", 0.2374, 0.4114, 0.9934], ["O", 0.3631, 0.8169, 0.3661], ["O", 0.9718, 0.1525, 0.5102], ["O", 0.4371, 0.7215, 0.6577], ["La", 0.4574, 0.4888, 0.2072], ["O", 0.31, 0.0125, 0.552], ["La", 0.3069, 0.7042, 0.0174], ["O", 0.9218, 0.5032, 0.4842], ["La", 0.2929, 0.9982, 0.3674], ["O", 0.4045, 0.6777, 0.1821], ["O", 0.546, 0.2277, 0.7402], ["O", 0.0132, 0.0065, 0.1596], ["La", 0.5165, 0.6545, 0.501], ["O", 0.6176, 0.0449, 0.4818], ["La", 0.8144, 0.0032, 0.1021], ["La", 0.6232, 0.3803, 0.6242], ["Lu", 0.1655, 0.3771, 0.7093], ["O", 0.4157, 0.5435, 0.3824], ["La", 0.9498, 0.2788, 0.8594], ["O", 0.8717, 0.7631, 0.3131], ["O", 0.1988, 0.4842, 0.3778], ["O", 0.6386, 0.5643, 0.2092], ["La", 0.6375, 0.273, 0.8942], ["O", 0.7198, 0.3249, 0.2467], ["O", 0.4586, 0.482, 0.6056], ["La", 0.4818, 0.1074, 0.6017], ["O", 0.1816, 0.1185, 0.8886], ["O", 0.8912, 0.8239, 0.0746], ["O", 0.0973, 0.6951, 0.4396], ["Lu", 0.0533, 0.8415, 0.5153], ["La", 0.357, 0.3804, 0.4842], ["O", 0.8374, 0.6839, 0.7194], ["O", 0.6777, 0.5413, 0.5189], ["La", 0.8254, 0.5184, 0.8109], ["O", 0.2705, 0.2483, 0.0782], ["O", 0.6632, 0.7623, 0.4515], ["La", 0.92, 0.3201, 0.5755], ["O", 0.4369, 0.0385, 0.2429], ["O", 0.2778, 0.7283, 0.8249], ["La", 0.8659, 0.3285, 0.1287], ["O", 0.0263, 0.2531, 0.2146], ["O", 0.8021, 0.3264, 0.7353], ["O", 0.2056, 0.5422, 0.652], ["La", 0.4901, 0.8503, 0.2155], ["O", 0.0071, 0.4587, 0.7541], ["O", 0.9574, 0.6416, 0.9145], ["O", 0.2599, 0.4848, 0.1506], ["O", 0.7507, 0.3178, 0.4766], ["La", 0.6533, 0.1979, 0.3722], ["O", 0.4235, 0.0034, 0.7677], ["La", 0.1006, 0.6522, 0.78], ["O", 0.9002, 0.1635, 0.0096], ["O", 0.5155, 0.268, 0.4987], ["O", 0.2998, 0.2435, 0.6464], ["O", 0.0651, 0.3638, 0.0041], ["La", 0.2605, 0.6576, 0.3135], ["La", 0.0341, 0.5673, 0.0666], ["O", 0.8853, 0.8602, 0.5271], ["La", 0.7647, 0.7051, 0.1711], ["La", 0.8221, 0.6787, 0.5312], ["O", 0.0546, 0.2372, 0.717], ["La", 0.5373, 0.9518, 0.9118], ["O", 0.4356, 0.8611, 0.0333], ["La", 0.3441, 0.1839, 0.8365], ["La", 0.4435, 0.1976, 0.1353], ["O", 0.6811, 0.8774, 0.2038], ["O", 0.3946, 0.3201, 0.2851], ["La", 0.9936, 0.1086, 0.3336], ["O", 0.5387, 0.3516, 0.0464], ["O", 0.7264, 0.9488, 0.9347], ["O", 0.8018, 0.079, 0.2879], ["O", 0.147, 0.708, 0.1506], ["O", 0.1766, 0.5679, 0.9386], ["O", 0.5054, 0.1294, 0.9636], ["La", 0.837, 0.7958, 0.8857], ["O", 0.102, 0.9399, 0.3802], ["O", 0.1915, 0.1672, 0.379], ["O", 0.7255, 0.6729, 0.9627], ["La", 0.7652, 0.4741, 0.3516], ["La", 0.0246, 0.8292, 0.2282], ["La", 0.1009, 0.1428, 0.0503], ["O", 0.1235, 0.8227, 0.67], ["Lu", 0.0951, 0.5287, 0.5028], ["O", 0.7962, 0.3923, 0.9618], ["O", 0.2946, 0.3769, 0.8334], ["La", 0.7471, 0.9193, 0.4033]]}, "structure_after_r2scan": {"lattice_angstrom": [[12.008, 0.436, -0.096], [0.436, 11.62, 0.512], [-0.096, 0.512, 12.814]], "sites_fractional": [["La", 0.224, 0.3162, 0.2645], ["O", 0.6065, 0.4892, 0.7968], ["La", 0.1676, 0.1397, 0.5636], ["La", 0.312, 0.8571, 0.7058], ["O", 0.41, 0.5292, 0.9696], ["La", 0.3949, 0.5457, 0.7549], ["La", 0.6003, 0.5288, 0.9586], ["O", 0.1144, 0.3508, 0.5524], ["O", 0.8712, 0.5172, 0.1949], ["Lu", 0.2563, 0.4106, 0.0043], ["O", 0.3789, 0.7944, 0.3649], ["O", 0.9803, 0.1573, 0.51], ["O", 0.4289, 0.7161, 0.6519], ["La", 0.4869, 0.4825, 0.2102], ["O", 0.3417, 0.9995, 0.5718], ["La", 0.288, 0.6954, 0.0132], ["O", 0.921, 0.5299, 0.5053], ["La", 0.3483, 0.9981, 0.3896], ["O", 0.3841, 0.6688, 0.1697], ["O", 0.5794, 0.2217, 0.7418], ["O", 0.9963, 0.9776, 0.1907], ["La", 0.501, 0.6693, 0.4924], ["O", 0.5406, 0.0422, 0.3282], ["La", 0.8211, 0.0098, 0.0886], ["La", 0.6344, 0.3816, 0.6254], ["Lu", 0.1749, 0.3614, 0.7112], ["O", 0.4235, 0.5256, 0.3747], ["La", 0.0063, 0.2575, 0.8946], ["O", 0.8121, 0.734, 0.3019], ["O", 0.1936, 0.4683, 0.3788], ["O", 0.6062, 0.6396, 0.2323], ["La", 0.6781, 0.2174, 0.8907], ["O", 0.6789, 0.3848, 0.2613], ["O", 0.4594, 0.4811, 0.6004], ["La", 0.4745, 0.1142, 0.6432], ["O", 0.1544, 0.1132, 0.9448], ["O", 0.8816, 0.8151, 0.0657], ["O", 0.1015, 0.7059, 0.4143], ["Lu", 0.0712, 0.8513, 0.5001], ["La", 0.3588, 0.3739, 0.4889], ["O", 0.8249, 0.7136, 0.7111], ["O", 0.6791, 0.5703, 0.5196], ["La", 0.8339, 0.5216, 0.8011], ["O", 0.306, 0.2304, 0.0728], ["O", 0.6427, 0.8173, 0.4754], ["La", 0.9235, 0.3136, 0.5954], ["O", 0.3358, 0.0168, 0.2027], ["O", 0.2818, 0.7054, 0.8229], ["La", 0.8047, 0.3425, 0.1239], ["O", 0.0816, 0.1983, 0.236], ["O", 0.8074, 0.3269, 0.753], ["O", 0.2035, 0.537, 0.6448], ["La", 0.472, 0.8242, 0.2011], ["O", 0.0188, 0.4509, 0.7726], ["O", 0.9491, 0.6599, 0.8931], ["O", 0.2792, 0.4705, 0.1601], ["O", 0.7581, 0.3298, 0.479], ["La", 0.6336, 0.2281, 0.3685], ["O", 0.419, 0.995, 0.796], ["La", 0.1023, 0.645, 0.7777], ["O", 0.8557, 0.1938, 0.0039], ["O", 0.5295, 0.2579, 0.5171], ["O", 0.3149, 0.2338, 0.6637], ["O", 0.0768, 0.3674, 0.0251], ["La", 0.2566, 0.6384, 0.2988], ["La", 0.0082, 0.5579, 0.0523], ["O", 0.909, 0.8938, 0.4327], ["La", 0.7455, 0.6956, 0.1286], ["La", 0.8053, 0.7155, 0.5357], ["O", 0.0725, 0.2154, 0.7293], ["La", 0.5507, 0.9239, 0.9329], ["O", 0.4103, 0.8555, 0.0264], ["La", 0.3305, 0.1596, 0.8845], ["La", 0.473, 0.1497, 0.15], ["O", 0.6533, 0.9012, 0.1453], ["O", 0.4535, 0.2908, 0.2709], ["La", 0.967, 0.0927, 0.3465], ["O", 0.6305, 0.337, 0.0386], ["O", 0.7368, 0.0018, 0.9142], ["O", 0.7789, 0.1104, 0.2631], ["O", 0.1236, 0.6937, 0.1533], ["O", 0.1631, 0.5717, 0.9496], ["O", 0.5111, 0.1187, 0.9717], ["La", 0.8275, 0.8171, 0.8682], ["O", 0.1443, 0.9874, 0.4242], ["O", 0.2792, 0.2037, 0.4222], ["O", 0.6736, 0.7363, 0.9407], ["La", 0.7738, 0.5101, 0.363], ["La", 0.9883, 0.7852, 0.2501], ["La", 0.1619, 0.0758, 0.1214], ["O", 0.1179, 0.8223, 0.6589], ["Lu", 0.0966, 0.5312, 0.5016], ["O", 0.8084, 0.4835, 0.9803], ["O", 0.2848, 0.3598, 0.847], ["La", 0.7063, 0.9197, 0.3342]]}, "run_times": ["r²SCAN and HSE06 on the channel's crystal in our DFT code (4 atoms): 11 s on 16 vCPUs (Intel Xeon).", "melt, quench and vibrations of the glass with PET-MAD, 6 runs (95 atoms): 823 to 1,118 s each on 4 vCPUs (AMD EPYC, Intel Xeon).", "r²SCAN relaxation of the glass in our DFT code, 6 runs (95 atoms): 360 to 1,036 s each on 16 vCPUs (Intel Xeon).", "levels of the glass in our DFT code, once with HSE06 and twice with dielectric-dependent PBE0, 6 runs (95 atoms): 427 to 945 s each on 16 vCPUs (Intel Xeon).", "melt and quench of the insulator on the channel with PET-MAD, 10 runs (277 atoms): 819 to 1,405 s each on 16 vCPUs (AMD EPYC, Intel Xeon).", "r²SCAN relaxation of the stack in our DFT code, 10 runs (367 atoms): 796 to 1,752 s each on 16 vCPUs (Intel Xeon)."]}